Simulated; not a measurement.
{"formula": "CeOCl", "space_group": "P4/nmm", "property": "infrared spectrum", "method": {"name": "r²SCAN+U (U = 1 eV on Ce), from the harmonic vibrations at Γ and the Born charges, with those charges from Berry phases, and with the electronic permittivity in HSE06", "program": "dft", "known_error": "In our tests of r²SCAN on 200 measured infrared and Raman lines of 41 crystals, half of the frequencies were within 1.6% and nine in ten within 7%, soft ones worst, but no intensity was compared with a measurement; none of those tests was on a magnet."}, "notes": ["In our tests HSE06's electronic permittivity was 5% below the measured one in MnO, and 7 to 25% below PBEsol+U's in four oxides.", "By symmetry, the optical modes are 2A1g + B1g + 3Eg, seen in Raman spectra alone; and 2A2u + 2Eu, seen in infrared spectra alone.", "Only a few kinds of bond are examined in naming a mode's motion, so it may also stretch others.", "The magnetic order has less symmetry than the atoms, and the modes are averaged over its domains, so any splitting that it causes is left out.", "The lines are at their harmonic, transverse frequencies. Stability away from Γ wasn't calculated. Intensities are areas, averaged over directions and for a mole of the formula as it's written. A relative one has the largest as 100, and is null where symmetry forbids the line. Brackets give the direction of the field that is absorbed. Only the main shares of the kinetic energy are given.", "The remaining notes are on the crystal's structure and ground state.", "In our tests on UO₂, CeO₂ and CeF₃, the gap in r²SCAN+U was about 1 to 3 eV too narrow (against the measured gaps in Chen and Kaltsoyannis, J. Phys. Chem. C 126, 11426, 2022; Lukens et al., Chemical Science, 2023; and Itoh et al., Journal of Luminescence, 2009).", "r²SCAN+U can choose the wrong magnetic order, or give one to a crystal that really has none."], "caution": "The crystal's structure or ground state is in some doubt; see the notes after the results.", "values": {"infrared_active_lines": 4, "strongest_line_cm-1": 294, "its_intensity_km_per_mol": 1243, "total_intensity_km_per_mol": 1901, "highest_polar_longitudinal_frequency_cm-1": 541, "lines": [{"frequency_cm-1": 114, "symmetry": "Eu (⊥ c)", "relative_intensity": 18, "raman_active": false, "kinetic_energy": "Cl 81%, Ce 19%"}, {"frequency_cm-1": 115, "symmetry": "Eg", "relative_intensity": null, "raman_active": true, "kinetic_energy": "Ce 99%"}, {"frequency_cm-1": 151, "symmetry": "A2u (∥ c)", "relative_intensity": 12, "raman_active": false, "kinetic_energy": "Cl 78%, Ce 22%"}, {"frequency_cm-1": 173, "symmetry": "Eg", "relative_intensity": null, "raman_active": true, "kinetic_energy": "Cl 99%"}, {"frequency_cm-1": 179, "symmetry": "A1g", "relative_intensity": null, "raman_active": true, "kinetic_energy": "Ce 65%, Cl 35%"}, {"frequency_cm-1": 213, "symmetry": "A1g", "relative_intensity": null, "raman_active": true, "kinetic_energy": "Cl 65%, Ce 35%"}, {"frequency_cm-1": 294, "symmetry": "Eu (⊥ c)", "relative_intensity": 100, "raman_active": false, "kinetic_energy": "O 92%", "motion": "stretches Ce–O"}, {"frequency_cm-1": 325, "symmetry": "B1g", "relative_intensity": null, "raman_active": true, "kinetic_energy": "O 100%", "motion": "stretches Ce–O"}, {"frequency_cm-1": 429, "symmetry": "Eg", "relative_intensity": null, "raman_active": true, "kinetic_energy": "O 100%", "motion": "stretches Ce–O"}, {"frequency_cm-1": 468, "symmetry": "A2u (∥ c)", "relative_intensity": 23, "raman_active": false, "kinetic_energy": "O 91%", "motion": "stretches Ce–O"}]}, "structure": {"origin_choice": 2, "cell": {"a": 4.078, "c": 6.897}, "sites": [["Ce", "2c", 0.25, 0.25, 0.1738], ["O", "2a", 0.75, 0.25, 0], ["Cl", "2c", 0.25, 0.25, 0.6318]], "relaxed_in": "r²SCAN+U (U = 1 eV on Ce)", "starting_structure": "a measured one from the Crystallography Open Database"}, "ground_state": {"method": "r²SCAN+U", "program": "dft", "energy_above_hull_meV_per_atom": 0, "magnetic_order": "ferromagnetic", "kind_of_order_is_decided_in_this_method": false}, "notes_on_the_results": {"notes": ["The Born charges, as means over directions and each element's atoms, are 4.11 for Ce, −2.73 for O and −1.39 for Cl.", "The remaining notes are on the crystal's structure and ground state.", "The magnetic order is undecided, since the lowest states are too close to rank with confidence.", "The gap depends on the order: in r²SCAN+U and on the same k-points, another state, with opposed spins and no net moment, has a gap that is 0.09 eV wider.", "An order of the f orbitals strains the crystal by up to 0.3% and shifts atoms by up to 0.01 Å, which is averaged out in the structure that is given."]}, "run_times": {"this_property": ["r²SCAN+U finite-difference Γ-point phonons with their ground state (6 atoms, 192 k-points, spin-polarised): 2.4 min on 16 vCPUs (AMD EPYC).", "r²SCAN+U single point with Berry-phase polarisation, 7 runs (6 atoms, 486 k-points, spin-polarised): 60 to 88 s each on 4 vCPUs (AMD EPYC), summing to 9.6 min.", "r²SCAN+U single point with Berry-phase polarisation, 3 runs (6 atoms, 486 k-points, spin-polarised): 85 to 94 s each on 16 vCPUs (AMD EPYC), summing to 4.4 min.", "HSE06 single point (6 atoms, 64 k-points, spin-polarised): 52 s on 16 vCPUs (AMD EPYC).", "HSE06 DFPT permittivity and Born charges with their ground state (6 atoms, 64 k-points, spin-polarised): 1.7 h on 32 vCPUs (AMD EPYC).", "Together these used 56 vCPU-hours."]}}